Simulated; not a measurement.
{"formula": "Cu2CdSnSe4", "space_group": "I-42m", "property": "electron–phonon coupling and superconductivity", "method": {"name": "An attempt at harmonic phonons and their coupling to the electrons by linear response in PBEsol, with spin–orbit coupling", "program": "dft", "known_error": "In our tests on 11 heavy superconductors it gave 0.4 to 3.4 times the measured transition temperatures, and typically 0.8 times."}, "notes": ["The second relaxation has no spin–orbit coupling.", "It's in PBEsol since we don't run r²SCAN's linear response with spin–orbit coupling.", "The remaining notes are on the crystal's structure and ground state.", "r²SCAN puts Cu's and Ag's filled d levels too high, so such a compound's gap is typically 0.6 to 1.1 eV too narrow, and can close."], "structure": {"cell": {"a": 5.853, "c": 11.467}, "sites": [["Cu", "4d", 0, 0.5, 0.25], ["Cd", "2a", 0, 0, 0], ["Sn", "2b", 0, 0, 0.5], ["Se", "8i", 0.2441, 0.2441, 0.3595]], "relaxed_in": "r²SCAN", "starting_structure": "a measured one from the Crystallography Open Database"}, "values": {"electron_phonon_coupling_lambda": null, "superconducting_temperature_K": null}, "ground_state": {"method": "r²SCAN", "program": "dft", "energy_above_hull_meV_per_atom": 7, "magnetic_order": "none"}, "notes_on_the_results": {"notes": ["No value is given. Its phonons are real at the calculated wavevectors but come out imaginary between them, as they do in a crystal that is nearly unstable, or on a mesh that is too coarse. One such is 1.5i meV, at q = (0.08, 0, 0) in the reciprocal axes of the cell that is given, which may be a real instability or the interpolation's fault. There were 2 runs, in which the phonons' mesh, the k-points and the Fermi surface's mesh stood for supercells of the following widths. At 11, 34 and 91 Å, some phonons came out imaginary between the calculated wavevectors. At 16, 33 and 98 Å, the run couldn't be completed. For the linear response, the crystal was first relaxed again in PBEsol, where its volume is 2.3% smaller."]}, "run_times": {"this_property": ["PBEsol single point, 2 runs (8 atoms): 10 s (75 k-points) and 20 s (432 k-points) on 4 vCPUs (AMD EPYC).", "PBEsol relaxation (8 atoms, 200 k-points, 5 steps): 26 s on 4 vCPUs (AMD EPYC).", "PBEsol+SOC DFPT electron–phonon coupling with its ground state, Boltzmann resistivity and Eliashberg equations, stopped early after an imaginary phonon (8 atoms, 243 k-points, 9-point q-mesh): 16 h on 60 vCPUs (Intel Xeon).", "PBEsol+SOC DFPT electron–phonon coupling with its ground state, Boltzmann resistivity and Eliashberg equations, stopped by an error (8 atoms, 128 k-points, 16-point q-mesh): 12 h on 60 vCPUs (Intel Xeon).", "Together these used 1675 vCPU-hours."]}}